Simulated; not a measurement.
{"formula": "BiAsSe3", "space_group": "R3m", "property": "shifts of the vibrations at Γ with pressure", "method": {"name": "harmonic modes at Γ, from force constants by displacements in r²SCAN+rVV10, in cells with 2% less and more volume, with the shape and atoms relaxed", "program": "The DFT code, with our own scripts for the modes and their slopes", "known_error": "In our tests on 14 insulators without moments, half of 62 measured slopes, all under 10 cm⁻¹ per GPa, were met within 0.4, and nine in ten within 1.1."}, "notes": ["A Grüneisen parameter is −d ln ν/d ln V, and a slope is that times the frequency over the bulk modulus, both at zero pressure and 0 K.", "Under 50 cm⁻¹ neither a Grüneisen parameter nor a slope counts as a value, since a small error in the forces can change them much.", "In our tests, two codes' Grüneisen parameters differed by up to 0.15 for lines above 170 cm⁻¹, and mostly by up to 0.4 for those from 90 to 150, and none under 90 was compared. For a line near 90 cm⁻¹ that pressure softens fast, they were −5.9 and −4.4.", "Polar modes are taken at their transverse frequencies.", "Wavevectors q are in the reciprocal axes of the conventional cell.", "The vibrations are calculated without spin–orbit coupling, which can shift them with such heavy atoms.", "The remaining notes are on the crystal's structure and ground state.", "The ground state's two gaps alone don't show whether spin–orbit coupling has inverted the bands.", "Without spin–orbit coupling, the gap in r²SCAN+rVV10 of a compound of Pb, Bi or Po can be far wider than the real one, as it is in PbTe and Bi₂Te₃.", "With spin–orbit coupling a gap in r²SCAN+rVV10 is usually too narrow, unless the bands are inverted, so it needn't be nearer the real one than the gap without."], "caution": "Some of these results are doubtful; see the notes after them.", "values": {"highest_mode_slope_cm-1_per_GPa": 2.6, "highest_mode_gruneisen_parameter": 0.38, "least_gruneisen_parameter_of_modes_from_50_cm-1": 0.18, "modes": [{"frequency_cm-1": 31, "symmetry": "E", "allowed_in": "Raman and infrared", "gruneisen_parameter": null, "slope_cm-1_per_GPa": null, "kinetic_energy_and_motion": "As 78%, Se 20%; stretches As–Se"}, {"frequency_cm-1": 59, "symmetry": "E", "allowed_in": "Raman and infrared", "gruneisen_parameter": 2.3, "slope_cm-1_per_GPa": 4.2, "kinetic_energy_and_motion": "Se 56%, Bi 44%"}, {"frequency_cm-1": 87, "symmetry": "A1", "allowed_in": "Raman and infrared", "gruneisen_parameter": 1.5, "slope_cm-1_per_GPa": 4.2, "kinetic_energy_and_motion": "Se 51%, Bi 27%, As 22%"}, {"frequency_cm-1": 139, "symmetry": "E", "allowed_in": "Raman and infrared", "gruneisen_parameter": 0.7, "slope_cm-1_per_GPa": 3.0, "kinetic_energy_and_motion": "Se 84%; stretches Bi–Se"}, {"frequency_cm-1": 141, "symmetry": "E", "allowed_in": "Raman and infrared", "gruneisen_parameter": 0.7, "slope_cm-1_per_GPa": 3.0, "kinetic_energy_and_motion": "Se 95%"}, {"frequency_cm-1": 155, "symmetry": "A1", "allowed_in": "Raman and infrared", "gruneisen_parameter": 0.2, "slope_cm-1_per_GPa": 0.8, "kinetic_energy_and_motion": "Se 95%; stretches Bi–Se and As–Se"}, {"frequency_cm-1": 191, "symmetry": "A1", "allowed_in": "Raman and infrared", "gruneisen_parameter": 0.18, "slope_cm-1_per_GPa": 1.1, "kinetic_energy_and_motion": "Se 68%, Bi 26%; stretches Bi–Se"}, {"frequency_cm-1": 219, "symmetry": "A1", "allowed_in": "Raman and infrared", "gruneisen_parameter": 0.38, "slope_cm-1_per_GPa": 2.6, "kinetic_energy_and_motion": "As 56%, Se 41%; stretches As–Se"}], "bulk_modulus_GPa": 32, "percent_change_of_axes_for_1_percent_of_volume": {"a": 0.14, "c": 0.71}}, "structure": {"cell": {"a": 3.954, "c": 28.77}, "sites": [["Bi", "3a", 0, 0, 0], ["As", "3a", 0, 0, 0.2044], ["Se", "3a", 0, 0, 0.3912], ["Se", "3a", 0, 0, 0.5966], ["Se", "3a", 0, 0, 0.8237]], "relaxed_in": "r²SCAN+rVV10", "starting_structure": "a calculated one, made by putting other elements into a structure from the Materials Project or the Crystallography Open Database and relaxing it with the learned potential PET-OMat"}, "ground_state": {"method": "r²SCAN+rVV10", "program": "dft", "energy_above_hull_meV_per_atom": 53, "magnetic_order": "none"}, "notes_on_the_results": {"notes": ["Its harmonic spectrum, by frozen waves, has a mode of 46i cm⁻¹ at q = (1/2, 0, 1/2), so the crystal may distort at 0 K, and all of this is for the undistorted structure."]}, "run_times": {"this_property": ["r²SCAN+rVV10 relaxation in a fixed cell, 5 runs (5 atoms, 392 k-points): from 6 s (1 step) to 14 s (4 steps) on 16 vCPUs (AMD EPYC), summing to 51 s.", "r²SCAN+rVV10 finite-difference Γ-point phonons with their ground state, 4 runs (5 atoms): from 39 s (392 k-points) to 2.0 min (1,350 k-points) on 16 vCPUs, summing to 5.0 min.", "Together these used 93 vCPU-minutes."]}}